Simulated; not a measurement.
{"formula": "Hf4Bi3Te", "space_group": "Pmmn", "property": "electric field gradients and quadrupole couplings", "method": {"name": "r²SCAN+rVV10", "program": "dft", "known_error": "In our tests on 74 crystals, 83 quadrupole couplings of various elements lay typically 10% from the measured ones, and within 25% four times in five, though small ones can be far off."}, "notes": ["The gradients are for atoms at rest. Vzz is the tensor's principal value of largest size. A coupling is the size of eQVzz/h, for the isotope's tabulated quadrupole moment Q (Stone, IAEA, INDC(NDS)-0833, 2021, and for Bi arXiv:2503.19488). A site's number counts its element's sites in the structure's order. The gradients are calculated with harder PAW data than usual, which can change the gradients at elements other than Bi by about a tenth.", "Spin–orbit coupling is left out, which can move the gradients at and beside Hf, Bi and Te. In our tests it moved some heavy elements' by next to nothing, and Bi's in Bi₂Se₃ by over half."], "caution": "Some of these results are doubtful; see the notes after them.", "values": {"sites": {"Hf1": {"Vzz_1e21_V_per_m2": 10.7, "asymmetry": 0.6, "isotope": "177Hf", "quadrupole_coupling_size_MHz": 876, "highest_NQR_line_MHz": 181}, "Hf2": {"Vzz_1e21_V_per_m2": 16.0, "asymmetry": 0.06, "isotope": "177Hf", "quadrupole_coupling_size_MHz": 1301, "highest_NQR_line_MHz": 279}, "Hf3": {"Vzz_1e21_V_per_m2": 12.8, "asymmetry": 0.27, "isotope": "177Hf", "quadrupole_coupling_size_MHz": 1047, "highest_NQR_line_MHz": 223}, "Bi1": {"Vzz_1e21_V_per_m2": 21.4, "asymmetry": 0.65, "Vzz_axis": "along c (towards a neighbouring Hf)", "isotope": "209Bi", "quadrupole_coupling_size_MHz": 218, "highest_NQR_line_MHz": 35.1}, "Bi2": {"Vzz_1e21_V_per_m2": 23.2, "asymmetry": 0.16, "Vzz_axis": "along c (towards a neighbouring Hf)", "isotope": "209Bi", "quadrupole_coupling_size_MHz": 237, "highest_NQR_line_MHz": 39.4}, "Te": {"Vzz_1e21_V_per_m2": 7.58, "asymmetry": 0.32}}}, "structure": {"origin_choice": 2, "cell": {"a": 5.331, "b": 10.671, "c": 7.235}, "sites": [["Hf", "2a", 0.25, 0.25, 0.1219], ["Hf", "2b", 0.25, 0.75, 0.1244], ["Hf", "4e", 0.25, 0.5012, 0.8804], ["Bi", "2a", 0.25, 0.25, 0.6918], ["Bi", "4e", 0.25, 0.5006, 0.3106], ["Te", "2b", 0.25, 0.75, 0.7136]], "relaxed_in": "r²SCAN+rVV10", "starting_structure": "a calculated one from the Open Quantum Materials Database"}, "ground_state": {"method": "r²SCAN+rVV10", "program": "dft", "energy_above_hull_meV_per_atom": 0, "magnetic_order": "none"}, "notes_on_the_results": {"notes": ["By Löwdin's projections, Bi1's p orbital along the axis of Vzz holds 1.14 electrons, and the two across it 1.17 each on average; Bi2's p orbital along the axis of Vzz holds 1.13 electrons, and the two across it 1.19 each on average. These counts move charge from anions to cations, so they compare only between sites with like neighbours, and to about 0.03 electron. In our tests an imbalance of under 0.2 electron followed the gradient poorly.", "At Hf1, Hf2, Hf3 and Te, a coarser mesh of k-points may change the gradient by up to a quarter, or by 0.04 × 10²¹ V/m² where it is small."]}, "run_times": {"this_property": ["r²SCAN+rVV10 single point with electric field gradients, 2 runs (16 atoms, 800 eV cutoff): 94 s (210 k-points) and 2.8 min (480 k-points) on 16 vCPUs (Intel Xeon).", "r²SCAN+rVV10 single point (16 atoms, 210 k-points): 56 s on 16 vCPUs (Intel Xeon).", "Together these used 85 vCPU-minutes."]}}